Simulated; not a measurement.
{"formula": "LiTl2MnCl5", "space_group": "Cmc2_1", "property": "relaxed structure and formation energy", "method": {"name": "r²SCAN+U+rVV10 (U = 1.7 eV on Mn)", "program": "our DFT code", "known_error": "On oxides and halides with a U in our tests, it missed measured formation enthalpies by 0.03 eV per atom and volumes by 2% on average. Its competing phases and elements may have used any of our builds. Put on one zero, their energies agreed within 0.13 meV per atom in nine of ten, but about one magnetic run in fifty ended in another state."}, "notes": ["A learned potential took the relaxation's first steps, and DFT finished it. No distortion of lower symmetry was looked for, except any that an order of spins or orbitals brings, so the crystal may be unstable against one.", "The values with spin–orbit coupling rest on a further run, with no atom moved and the spins started along c. All the others leave it out. In our tests on six compounds, our DFT code and VASP differed by 0.01 eV per atom on average in the coupling's effect on the formation energy.", "The hull is built from a list of measured and predicted phases of these elements, in the same method. Most of those were relaxed by a learned potential and then loosely by DFT, which in a few left the potential's cell as it was.", "The energies of the metals with a U, and of O₂, F₂ and Cl₂, each have a shift that is fitted to measured formation enthalpies.", "A label such as Tl1 counts that element's sites, in the structure's order.", "The formation energy is relative to bcc Li, hcp Tl, Mn's fitted energy and Cl₂'s fitted energy.", "Our list of phases has no other structure of this formula, so none was compared.", "In our tests on five chlorides and bromides, the gap in r²SCAN with a U was up to 1.5 eV too narrow.", "With spin–orbit coupling a gap in r²SCAN+U+rVV10 is usually too narrow, so it needn't be nearer the real one than the gap without.", "r²SCAN+U+rVV10 can choose the wrong magnetic order, or give one to a crystal that really has none."], "caution": "Some of these results are doubtful; see the notes after them.", "values": {"formation_energy_eV_per_atom": -1.514, "energy_above_hull_meV_per_atom": 26, "band_gap_eV": 3.2, "gap_is_direct": false, "least_direct_gap_eV": 3.48, "density_g_per_cm3": 4.72, "volume_Å3_per_atom": 25.34, "magnetic_order": "antiferromagnetic", "kind_of_order_is_decided_in_this_method": false, "net_moment_μB_per_formula_unit": 0.0, "formation_energy_with_spin_orbit_eV_per_atom": -1.474, "band_gap_with_spin_orbit_eV": 2.89, "dimensions_of_bonding": 3, "is_polar": true, "nearest_neighbours_Å": {"Li–Cl": 2.28, "Mn–Cl": 2.48, "Tl–Cl": 3.05}, "neighbours": {"Li": "4 Cl (1 at 2.28, 2 at 2.34 and 1 at 2.45 Å) [LiCl₄, with angles of 97, 100, 113 and 120°]", "Tl1": "8 Cl at 3.05 to 3.62 Å", "Tl2": "8 Cl at 3.10 to 3.66 Å", "Mn": "6 Cl at 2.48 to 2.62 Å [MnCl₆ octahedron, angles 82 to 99°]", "Cl1": "1 Li at 2.28 Å and 4 Tl (2 at 3.05 and 2 at 3.10 Å)", "Cl2": "1 Mn at 2.48 Å and 4 Tl (2 at 3.19 and 2 at 3.20 Å)", "Cl3": "1 Li at 2.45 Å, 2 Mn at 2.62 Å and 3 Tl (1 at 3.37 and 2 at 3.66 Å)", "Cl4": "2 Mn at 2.57 Å (99° apart) and 3 Tl (1 at 3.20 and 2 at 3.26 Å)", "Cl5": "2 Li at 2.34 Å (113° apart), 1 Mn at 2.59 Å and 2 Tl at 3.52 and 3.62 Å"}, "shortest_distances_of_other_pairs_Å": {"Li–Mn": 3.44, "Li–Li": 3.9, "Tl–Tl": 3.9, "Mn–Mn": 3.9}, "lowest_mixture_of_other_formulas": [{"formula": "TlMnCl3", "space_group": "Pnma", "share_of_atoms": 0.556, "formation_energy_eV_per_atom": -1.48, "structure_is_from": "the Materials Project"}, {"formula": "LiCl", "space_group": "Fm-3m", "share_of_atoms": 0.222, "formation_energy_eV_per_atom": -2.07, "structure_is_from": "the Materials Project"}, {"formula": "TlCl", "space_group": "Pm-3m", "share_of_atoms": 0.222, "formation_energy_eV_per_atom": -1.158, "structure_is_from": "the Materials Project"}], "energy_above_that_mixture_meV_per_atom": 26}, "structure": {"cell": {"a": 3.9, "b": 17.911, "c": 13.059}, "sites": [["Li", "4a", 0, 0.0591, 0], ["Tl", "4a", 0, 0.3679, 0.14], ["Tl", "4a", 0, 0.3953, 0.7674], ["Mn", "4a", 0, 0.2915, 0.4291], ["Cl", "4a", 0, -0.0015, 0.1538], ["Cl", "4a", 0, 0.154, 0.4495], ["Cl", "4a", 0, 0.1887, 0.0606], ["Cl", "4a", 0, 0.2181, 0.8016], ["Cl", "4a", 0, 0.4345, 0.4019]], "relaxed_in": "r²SCAN+U+rVV10 (U = 1.7 eV on Mn)", "before_relaxation": {"source": "a calculated one from the Alexandria database", "space_group": "Cmc2_1", "cell": {"a": 3.972, "b": 18.276, "c": 13.509}, "sites": [["Li", "4a", 0, 0.0672, 0], ["Tl", "4a", 0, 0.3702, 0.1362], ["Tl", "4a", 0, 0.3964, 0.7698], ["Mn", "4a", 0, 0.2896, 0.4231], ["Cl", "4a", 0, 0.0024, 0.1482], ["Cl", "4a", 0, 0.1558, 0.4456], ["Cl", "4a", 0, 0.1941, 0.0502], ["Cl", "4a", 0, 0.2191, 0.7989], ["Cl", "4a", 0, 0.4284, 0.4037]]}}, "notes_on_the_results": {"notes": ["The lowest orders that were compared lie within 1 meV per magnetic atom of each other, so in this method the crystal would order only below about 10 K, if at all, unless other pairs of spins couple more strongly.", "Through its 4 Cl, Li shares edges with 2 Tl and 2 Mn, and corners with 2 Li (Li–Cl–Li 113°) and 7 Tl. Through its 8 Cl, Tl1 shares faces with 3 Tl and 1 Mn, edges with 3 Tl and 2 Mn, and corners with 5 Li, 4 Tl and 2 Mn. Through its 8 Cl, Tl2 shares faces with 3 Tl, edges with 2 Li, 3 Tl and 3 Mn, and corners with 2 Li, 4 Tl and 3 Mn. Through its 6 Cl, Mn shares a face with 1 Tl, edges with 2 Li, 5 Tl and 2 Mn, and corners with 5 Tl.", "The magnetic order is undecided, since the lowest states are too close to rank with confidence.", "Occupations of the d shells' natural orbitals, out of 1 for each spin, with U = 1.7 eV on Mn: Mn, majority 1.00 × 4, 0.99 and minority 0.10, 0.08, 0.03, 0.02 × 2.", "The band gap is indirect, from the zone-boundary point k = (0, 1, 0) to a point near k = (0.49, 0, 0). The least direct gap lies at a point near k = (0.49, 0, 0). Here k is in the reciprocal axes of the conventional cell."]}, "run_times": {"relaxation_and_ground_state": ["The learned potential PET-OMat, first guess at the structure, which DFT may not use (18 atoms): 7 s on 4 vCPUs (AMD EPYC).", "Our DFT code, r²SCAN+U+rVV10 single point, 3 runs (18 atoms, spin-polarised): from 19 s (24 k-points, light settings) to 31 s (20 k-points) on 4 vCPUs (Intel Xeon), summing to 77 s.", "Our DFT code, r²SCAN+U+rVV10 single point, 7 runs (spin-polarised, light settings): from 6 s (18 atoms, 20 k-points) to 19 s (36 atoms, 10 k-points) on 16 vCPUs (Intel Xeon), summing to 1.7 min.", "Our DFT code, r²SCAN+U+rVV10 relaxation, 3 runs (18 atoms, spin-polarised): from 28 s (20 k-points, 9 steps) to 30 s (120 k-points, 2 steps) on 16 vCPUs (Intel Xeon), summing to 86 s.", "Our DFT code, r²SCAN+U+rVV10 single point with band energies, 3 runs (18 atoms, spin-polarised): from 20 s (20 k-points, bands at 13 k-points) to 61 s (120 k-points, bands at 63 k-points) on 16 vCPUs (Intel Xeon), summing to 2.0 min.", "Our DFT code, r²SCAN+U+rVV10+SOC single point with band energies, 2 runs (18 atoms, 20 k-points): 35 s (bands at 13 k-points) and 39 s (with a search for the band edges over many further k-points) on 16 vCPUs (Intel Xeon).", "Together these used 1.8 vCPU-hours."]}}